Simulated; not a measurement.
{"material": "CoAl(110) on CoSi₂(111) (fluorite structure)", "family": "metal films on silicides and a germanide", "design": {"metal": "CoAl(110)", "substrate": "CoSi2(111)"}, "interface": "CoAl(110) on CoSi₂(111) (fluorite structure)", "metal_structure": "caesium chloride", "model": "A clean film on a clean face, at 0 K. It is strained to a common cell with at least six of its atoms to a layer, and never to a smaller one or a multiple of that, even where the two lattices match, so it usually meets the face at many different sites. The work of adhesion is the work to part them, or twice the metal's surface energy if that is less. The contact angle follows from it by the Young–Dupré equation.", "method": "r²SCAN+rVV10 with PAW at 450 eV, in the DFT code. The learned potential PET-MAD searched for the face's reconstruction and the film's placing, and DFT relaxed the lowest that it found, with the ceramic's lower half held and the film's outer layers rigid. There is no dipole correction. Each material's crystal and surface energy, and an insulator's band edges, were calculated once beforehand, and aren't among this design's timed runs.", "check_against_measurements": {"summary": "No measurement of wetting was found for these crystals, so the values are unchecked. On insulating oxides and halides, the same method's changes were 0.73 J/m² off, against 0.84 for predicting none.", "properties": {}}, "warnings": ["The film is perfectly ordered, and none of its elements is let gather at a face. Its contact angle is only formal."], "caution": "Some of these results are doubtful; see the notes after them.", "work_of_adhesion_J_per_m2": 3.56, "work_to_part_J_per_m2": 3.56, "work_to_part_before_sides_relax_J_per_m2": 4.39, "work_to_part_by_PET_MAD_J_per_m2": 2.84, "given_back_as_sides_relax_J_per_m2": {"film": 0.61, "ceramic": 0.22}, "contact_angle_degrees": 71, "metal_surface_energy_J_per_m2": 2.67, "ceramic_surface_energy_mean_of_both_faces_J_per_m2": 1.98, "first_layer_above_highest_ceramic_atom_angstrom": 1.84, "first_layer_to_nearest_ceramic_atom": {"Al–Si": {"least_angstrom": 2.34, "mean_angstrom": 2.52, "film_atoms": 9, "film_atoms_near_the_least": 8, "near_means_within_angstrom": 0.35}, "Al–Co": {"least_angstrom": 2.66, "mean_angstrom": 2.83, "film_atoms": 9, "film_atoms_near_the_least": 8, "near_means_within_angstrom": 0.35}, "Co–Si": {"least_angstrom": 2.19, "mean_angstrom": 2.33, "film_atoms": 9, "film_atoms_near_the_least": 8, "near_means_within_angstrom": 0.35}, "Co–Co": {"least_angstrom": 2.51, "mean_angstrom": 2.76, "film_atoms": 9, "film_atoms_near_the_least": 6, "near_means_within_angstrom": 0.35}}, "in_the_top_angstrom_of_a_cell_of_the_bare_face": "1 Si and 1 Co", "area_angstrom2": 97.6, "film_principal_strains": [0.0253, -0.0582], "angle_as_laid_between_film_shortest_in_plane_bond_and_face_shortest_repeat_degrees": 0.0, "k_mesh": [4, 2, 1], "crystals": ["CoSi₂ is indexed in Fm-3m, with a = 5.308 Å, as DFT relaxed it. It started from the Crystallography Open Database's entry 1008148, which PET-MAD relaxed first.", "CoAl is indexed in Pm-3m, with a = 2.818 Å, as DFT relaxed it. It started from the Materials Project's entry mp-284, which PET-MAD relaxed first."], "structure_relaxed_by_PET_MAD": {"cell_angstrom": [[5.63, 3.25, 0.0], [-7.506, 13.001, 0.0], [0.0, 0.0, 26.443]], "elements": ["Si", "Si", "Si", "Si", "Si", "Si", "Si", "Si", "Co", "Co", "Co", "Co", "Co", "Co", "Co", "Co", "Si", "Si", "Si", "Si", "Si", "Si", "Si", "Si", "Si", "Si", "Si", "Si", "Si", "Si", "Si", "Si", "Co", "Co", "Co", "Co", "Co", "Co", "Co", "Co", "Si", "Si", "Si", "Si", "Si", "Si", "Si", "Si", "Si", "Si", "Si", "Si", "Si", "Si", "Si", "Si", "Co", "Co", "Co", "Co", "Co", "Co", "Co", "Co", "Si", "Si", "Si", "Si", "Si", "Si", "Si", "Si", "Al", "Al", "Al", "Al", "Al", "Al", "Al", "Al", "Al", "Co", "Co", "Co", "Co", "Co", "Co", "Co", "Co", "Co", "Al", "Al", "Al", "Al", "Al", "Al", "Al", "Al", "Al", "Co", "Co", "Co", "Co", "Co", "Co", "Co", "Co", "Co", "Al", "Al", "Al", "Al", "Al", "Al", "Al", "Al", "Al", "Co", "Co", "Co", "Co", "Co", "Co", "Co", "Co", "Co", "Al", "Al", "Al", "Al", "Al", "Al", "Al", "Al", "Al", "Co", "Co", "Co", "Co", "Co", "Co", "Co", "Co", "Co"], "positions_angstrom": [[-1.872, 11.924, 5.5], [-5.625, 11.924, 5.5], [0.005, 8.673, 5.5], [-3.748, 8.673, 5.5], [1.881, 5.423, 5.5], [-1.872, 5.423, 5.5], [3.758, 2.173, 5.5], [0.005, 2.173, 5.5], [-3.746, 10.841, 6.154], [-1.869, 14.092, 6.154], [-1.869, 7.591, 6.154], [0.007, 10.841, 6.154], [0.007, 4.341, 6.154], [1.884, 7.591, 6.154], [1.884, 1.09, 6.154], [3.76, 4.341, 6.154], [-5.622, 9.758, 6.939], [-3.745, 13.008, 6.939], [-3.745, 6.508, 6.939], [-1.869, 9.758, 6.939], [-1.869, 3.257, 6.939], [0.008, 6.508, 6.939], [0.008, 0.007, 6.939], [1.884, 3.257, 6.939], [-3.753, 10.834, 8.44], [-1.876, 14.085, 8.44], [-1.876, 7.584, 8.44], [0.0, 10.834, 8.44], [0.0, 4.334, 8.44], [1.877, 7.584, 8.44], [1.877, 1.084, 8.44], [3.753, 4.334, 8.44], [-5.63, 9.751, 9.237], [-3.753, 13.001, 9.237], [-3.753, 6.501, 9.237], [-1.877, 9.751, 9.237], [-1.877, 3.25, 9.237], [-0.0, 6.501, 9.237], [0.0, 0.0, 9.237], [1.877, 3.25, 9.237], [-1.888, 11.924, 9.992], [-5.628, 11.926, 9.889], [0.0, 8.661, 10.032], [-3.754, 8.657, 9.987], [1.873, 5.412, 10.03], [-1.876, 5.414, 9.919], [3.773, 2.18, 10.058], [0.015, 2.172, 10.036], [0.006, 12.978, 11.421], [-3.7, 13.068, 11.504], [1.791, 9.752, 11.512], [-1.859, 9.741, 11.477], [3.753, 6.458, 11.516], [-0.003, 6.514, 11.538], [-1.886, 16.283, 11.524], [1.947, 3.243, 11.559], [-1.945, 11.904, 12.326], [-5.618, 11.952, 12.076], [-0.029, 8.709, 12.56], [-3.774, 8.668, 12.345], [1.834, 5.39, 12.397], [-1.926, 5.412, 12.145], [-3.605, 15.157, 12.624], [0.08, 2.182, 12.385], [-3.915, 10.872, 12.856], [-1.597, 14.002, 12.928], [-1.964, 7.53, 12.849], [-0.059, 11.015, 12.948], [-0.134, 4.334, 13.025], [1.898, 7.571, 12.906], [-5.519, 14.009, 12.908], [3.827, 4.432, 13.028], [4.837, 10.865, 14.99], [0.138, 10.018, 15.096], [2.325, 15.235, 14.971], [1.323, 12.654, 14.892], [-2.391, 14.546, 15.064], [-0.233, 19.506, 14.807], [-1.34, 17.024, 14.933], [-4.84, 18.811, 14.877], [3.722, 8.371, 14.782], [1.438, 7.977, 15.004], [2.531, 10.568, 14.833], [-1.02, 12.252, 14.779], [3.588, 13.095, 13.809], [0.017, 14.807, 14.7], [-3.609, 16.615, 15.048], [0.968, 17.402, 14.972], [-2.529, 19.138, 14.895], [-1.456, 21.633, 14.965], [0.942, 6.682, 16.965], [1.992, 9.263, 16.935], [-1.596, 11.023, 16.882], [3.029, 11.798, 16.866], [-0.544, 13.559, 16.862], [-4.11, 15.363, 16.997], [0.486, 16.073, 16.904], [-3.05, 17.918, 16.957], [-1.991, 20.409, 16.925], [-0.295, 8.837, 17.043], [0.711, 11.421, 16.928], [-2.839, 13.193, 16.973], [1.727, 13.942, 16.982], [-1.797, 15.737, 16.982], [-5.331, 17.527, 16.951], [-0.754, 18.252, 16.952], [-4.282, 20.084, 16.907], [4.269, 9.586, 16.924], [4.779, 10.855, 18.951], [0.192, 10.133, 18.951], [2.277, 15.189, 18.951], [1.234, 12.661, 18.951], [-2.31, 14.466, 18.951], [-0.225, 19.522, 18.951], [-1.268, 16.994, 18.951], [-4.812, 18.8, 18.951], [3.737, 8.327, 18.951], [1.443, 7.966, 18.951], [2.486, 10.494, 18.951], [-1.059, 12.3, 18.951], [3.528, 13.022, 18.951], [-0.016, 14.828, 18.951], [-3.561, 16.633, 18.951], [1.026, 17.356, 18.951], [-2.519, 19.161, 18.951], [-1.476, 21.689, 18.951], [0.922, 6.702, 20.943], [1.964, 9.23, 20.943], [-1.58, 11.036, 20.943], [3.007, 11.758, 20.943], [-0.538, 13.564, 20.943], [-4.082, 15.369, 20.943], [0.505, 16.092, 20.943], [-3.04, 17.897, 20.943], [-1.997, 20.425, 20.943], [-0.329, 8.869, 20.943], [0.713, 11.397, 20.943], [-2.831, 13.202, 20.943], [1.756, 13.925, 20.943], [-1.789, 15.73, 20.943], [-5.334, 17.536, 20.943], [-0.746, 18.258, 20.943], [-4.291, 20.064, 20.943], [4.258, 9.591, 20.943]]}, "structure_relaxed_by_DFT": {"cell_angstrom": [[5.63, 3.25, 0.0], [-7.506, 13.001, 0.0], [0.0, 0.0, 26.443]], "elements": ["Si", "Si", "Si", "Si", "Si", "Si", "Si", "Si", "Co", "Co", "Co", "Co", "Co", "Co", "Co", "Co", "Si", "Si", "Si", "Si", "Si", "Si", "Si", "Si", "Si", "Si", "Si", "Si", "Si", "Si", "Si", "Si", "Co", "Co", "Co", "Co", "Co", "Co", "Co", "Co", "Si", "Si", "Si", "Si", "Si", "Si", "Si", "Si", "Si", "Si", "Si", "Si", "Si", "Si", "Si", "Si", "Co", "Co", "Co", "Co", "Co", "Co", "Co", "Co", "Si", "Si", "Si", "Si", "Si", "Si", "Si", "Si", "Al", "Al", "Al", "Al", "Al", "Al", "Al", "Al", "Al", "Co", "Co", "Co", "Co", "Co", "Co", "Co", "Co", "Co", "Al", "Al", "Al", "Al", "Al", "Al", "Al", "Al", "Al", "Co", "Co", "Co", "Co", "Co", "Co", "Co", "Co", "Co", "Al", "Al", "Al", "Al", "Al", "Al", "Al", "Al", "Al", "Co", "Co", "Co", "Co", "Co", "Co", "Co", "Co", "Co", "Al", "Al", "Al", "Al", "Al", "Al", "Al", "Al", "Al", "Co", "Co", "Co", "Co", "Co", "Co", "Co", "Co", "Co"], "positions_angstrom": [[-1.872, 11.924, 5.5], [-5.625, 11.924, 5.5], [0.005, 8.673, 5.5], [-3.748, 8.673, 5.5], [1.881, 5.423, 5.5], [-1.872, 5.423, 5.5], [3.758, 2.173, 5.5], [0.005, 2.173, 5.5], [-3.746, 10.841, 6.154], [-1.869, 14.092, 6.154], [-1.869, 7.591, 6.154], [0.007, 10.841, 6.154], [0.007, 4.341, 6.154], [1.884, 7.591, 6.154], [1.884, 1.09, 6.154], [3.76, 4.341, 6.154], [-5.622, 9.758, 6.939], [-3.745, 13.008, 6.939], [-3.745, 6.508, 6.939], [-1.869, 9.758, 6.939], [-1.869, 3.257, 6.939], [0.008, 6.508, 6.939], [0.008, 0.007, 6.939], [1.884, 3.257, 6.939], [-3.753, 10.834, 8.44], [-1.876, 14.085, 8.44], [-1.876, 7.584, 8.44], [0.0, 10.834, 8.44], [0.0, 4.334, 8.44], [1.877, 7.584, 8.44], [1.877, 1.084, 8.44], [3.753, 4.334, 8.44], [-5.63, 9.751, 9.237], [-3.753, 13.001, 9.237], [-3.753, 6.501, 9.237], [-1.877, 9.751, 9.237], [-1.877, 3.25, 9.237], [0.0, 6.501, 9.237], [0.0, 0.0, 9.237], [1.877, 3.25, 9.237], [-1.892, 11.92, 10.011], [-5.63, 11.926, 9.915], [-0.003, 8.666, 10.065], [-3.752, 8.666, 10.011], [1.871, 5.412, 10.043], [-1.874, 5.413, 9.93], [3.771, 2.177, 10.088], [0.018, 2.17, 10.046], [-0.006, 12.992, 11.427], [-3.71, 13.073, 11.5], [1.801, 9.766, 11.506], [-1.858, 9.753, 11.474], [3.752, 6.47, 11.518], [-0.007, 6.528, 11.536], [-1.898, 16.273, 11.501], [1.937, 3.239, 11.549], [-1.95, 11.894, 12.346], [-5.627, 11.976, 12.117], [-0.028, 8.736, 12.603], [-3.765, 8.689, 12.364], [1.836, 5.394, 12.386], [-1.921, 5.424, 12.169], [-3.592, 15.162, 12.665], [0.066, 2.166, 12.373], [-3.927, 10.882, 12.881], [-1.609, 14.005, 12.941], [-1.955, 7.556, 12.85], [-0.049, 11.019, 12.956], [-0.107, 4.322, 13.028], [1.889, 7.569, 12.905], [-5.524, 14.056, 12.904], [3.812, 4.444, 13.035], [4.829, 10.848, 15.007], [0.128, 10.003, 15.107], [2.324, 15.231, 14.994], [1.332, 12.65, 14.916], [-2.395, 14.538, 15.08], [-0.251, 19.502, 14.879], [-1.343, 17.011, 14.944], [-4.853, 18.804, 14.891], [3.722, 8.34, 14.812], [1.434, 7.966, 15.01], [2.514, 10.542, 14.817], [-1.012, 12.252, 14.788], [3.575, 13.103, 13.807], [0.012, 14.803, 14.774], [-3.619, 16.6, 15.05], [0.963, 17.401, 14.979], [-2.543, 19.13, 14.9], [-1.475, 21.631, 14.968], [0.941, 6.673, 16.976], [1.99, 9.247, 16.947], [-1.589, 11.009, 16.893], [3.038, 11.784, 16.867], [-0.537, 13.548, 16.878], [-4.103, 15.355, 17.014], [0.495, 16.064, 16.918], [-3.046, 17.906, 16.96], [-1.99, 20.396, 16.934], [-0.292, 8.823, 17.054], [0.722, 11.405, 16.937], [-2.832, 13.186, 16.988], [1.736, 13.931, 16.991], [-1.787, 15.725, 16.988], [-5.328, 17.522, 16.966], [-0.751, 18.239, 16.97], [-4.284, 20.07, 16.92], [4.269, 9.572, 16.935], [4.784, 10.845, 18.969], [0.197, 10.122, 18.969], [2.282, 15.178, 18.969], [1.239, 12.65, 18.969], [-2.305, 14.456, 18.969], [-0.22, 19.512, 18.969], [-1.263, 16.984, 18.969], [-4.808, 18.79, 18.969], [3.741, 8.317, 18.969], [1.448, 7.956, 18.969], [2.49, 10.484, 18.969], [-1.054, 12.289, 18.969], [3.533, 13.012, 18.969], [-0.012, 14.817, 18.969], [-3.556, 16.623, 18.969], [1.031, 17.345, 18.969], [-2.514, 19.151, 18.969], [-1.471, 21.679, 18.969], [0.926, 6.692, 20.961], [1.969, 9.22, 20.961], [-1.576, 11.025, 20.961], [3.012, 11.748, 20.961], [-0.533, 13.553, 20.961], [-4.078, 15.359, 20.961], [0.509, 16.081, 20.961], [-3.035, 17.887, 20.961], [-1.993, 20.415, 20.961], [-0.325, 8.858, 20.961], [0.718, 11.386, 20.961], [-2.827, 13.192, 20.961], [1.76, 13.915, 20.961], [-1.784, 15.72, 20.961], [-5.329, 17.526, 20.961], [-0.742, 18.248, 20.961], [-4.286, 20.054, 20.961], [4.263, 9.581, 20.961]]}, "notes_on_the_results": {"warnings": ["The first layer has been pulled out of shape. For 1 of its 9 Co, the nearest atom of the film's other layers is 3.33 Å away, against 2.42 Å as it was laid. Parting the film just behind that layer wasn't calculated."]}, "run_times": ["search of a film's placings with PET-MAD (144 atoms): 178 s on 16 vCPUs (AMD EPYC).", "r²SCAN+rVV10 relaxation of a slab, 5 runs (72 to 144 atoms): 62 to 1,225 s each on 16 vCPUs (AMD EPYC, Intel Xeon)."]}